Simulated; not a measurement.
{"material": "amorphous Sn₅₄Zn₃₁Zr₈In₇ oxide", "family": "amorphous oxide semiconductors", "design": {"base": "Sn", "second": "In", "second_percent": 7, "third": "Zr", "third_percent": 8, "fourth": "Zn", "fourth_percent": 31}, "nominal_atomic_percent": {"In": 2.64, "O": 62.34, "Sn": 20.34, "Zn": 11.68, "Zr": 3.01}, "method": "One cell of this glass, which learned potentials quenched from the melt and DFT then relaxed. One cell's values scatter about the glass's. Springs kept the hot anions from pairing. So fast a quench leaves more disorder than a real glass has, and the composition may really crystallise or unmix. VASP then calculated the cells in r²SCAN+rVV10 at one k-point, without spin. A cell counts as relaxed if no force is over 0.15 eV/Å. A learned potential proposes how the ions follow a strain or a field, and directions in which it slides are pinned. That can leave one cell's modulus a fifth too high. The moduli are Voigt's averages, an upper bound. Neighbours are counted within 1.32 times the cation's usual distance to its three nearest anions, and their means are over the cations. The mean bond length averages each kind of bond's median. The formation energy is from the elements' crystals and molecules, whose runs had their own cutoff and k-meshes, with no correction. The electrons' responses are plain r²SCAN's. The spectrum is of independent electrons on a finer mesh, with the empty bands raised by HSE06's shift. Tauc's line is fitted where α is 30,000 to 200,000 per cm, and no gap is given where it ends well below the cells' lowest transitions. The index is at 633 nm, from ε∞ in a finite field, with that spectrum's dispersion.", "check_against_measurements": {"summary": "Against measurements on dense films and bulk glasses of oxides and oxynitrides, this method's mean error, and its root-mean-square error in a change, were: density 1% low and 5% (45 cases); Young's modulus 18% low and 21% (29 cases); index 1% high and 3% (34 cases); dielectric constant κ 3% low and 37% (76 cases); Tauc gap 13% low and 23% (31 cases, and 1 with no value). Over amorphous materials of all sorts, they were 1% high and 2% for 50 bond lengths, and 1% high and 13% for 53 coordination numbers. No formation energy or thermal conductivity was compared.", "properties": {"density": {"bar": "met", "least_change_taken_as_resolved": "12%"}, "Young's modulus": {"bar": "missed, with an error in a change of 21% (23% among films), against a bar of 11% and 64% for predicting no change", "least_change_taken_as_resolved": "26%"}, "refractive index": {"bar": "missed, with an error in a change of 4.1% among films, against a bar of 3.5% and 19% for predicting no change", "least_change_taken_as_resolved": "7%"}, "dielectric constant κ": {"bar": "missed, with an error in a change of 37% (45% among films), against a bar of 15% and 90% for predicting no change", "least_change_taken_as_resolved": "57%"}, "mean bond length": {"bar": "missed, with an error in a change of 2.7% among films, against a bar of 2% and 22% for predicting no change", "least_change_taken_as_resolved": "4%"}, "mean coordination number": {"bar": "missed, with an error in a change of 13% (15% among films), against a bar of 10% and 69% for predicting no change", "least_change_taken_as_resolved": "17%"}}}, "atoms_in_the_cell": {"In": 2, "O": 61, "Sn": 20, "Zn": 12, "Zr": 3}, "density_g_per_cm3": 6.346, "youngs_modulus_gpa": 111.698, "mean_coordination": 5.378, "mean_bond_length_angstrom": 2.063, "formation_energy_ev_per_atom": -1.867, "bulk_modulus_gpa": 107.875, "shear_modulus_gpa": 42.073, "failures": [], "structure_from_the_learned_potential": {"cubic_cell_side_angstrom": 10.681, "positions_angstrom": {"In": [[2.238, 8.159, 0.287], [4.749, 1.519, 4.531]], "O": [[6.749, 2.028, 8.333], [8.767, 10.147, 10.417], [1.728, 2.445, 6.662], [0.542, 3.885, 9.219], [0.868, 9.754, 0.448], [3.983, 3.076, 3.087], [3.261, 8.195, 5.943], [7.259, 1.008, 3.282], [7.232, 6.528, 1.248], [4.561, 1.551, 6.632], [4.357, 6.839, 10.511], [2.537, 7.025, 3.77], [3.837, 1.202, 1.297], [4.752, 5.546, 2.114], [8.517, 3.194, 6.641], [9.862, 6.198, 4.008], [0.445, 7.848, 5.984], [5.226, 10.131, 8.575], [8.663, 2.504, 0.328], [4.878, 10.171, 4.035], [9.01, 3.261, 4.009], [1.068, 6.434, 8.195], [9.642, 1.135, 8.329], [2.774, 0.661, 4.239], [3.771, 6.656, 8.174], [7.079, 0.135, 5.703], [1.184, 2.468, 1.121], [7.379, 5.768, 4.59], [9.581, 7.923, 1.864], [8.39, 4.586, 9.352], [2.513, 5.451, 6.022], [3.073, 3.865, 8.476], [1.309, 4.843, 3.229], [1.513, 1.077, 9.201], [4.662, 5.175, 4.754], [0.101, 9.037, 8.273], [5.598, 4.961, 7.68], [3.897, 1.662, 9.405], [9.602, 4.703, 1.454], [3.483, 8.619, 1.976], [9.501, 7.07, 9.882], [1.382, 6.375, 0.692], [9.845, 0.52, 5.339], [0.885, 2.301, 3.708], [6.038, 7.85, 3.39], [6.314, 2.846, 5.091], [2.975, 8.934, 9.115], [7.467, 9.544, 1.854], [6.92, 7.461, 9.295], [1.941, 10.415, 6.662], [0.127, 4.739, 5.998], [5.789, 7.717, 6.811], [8.316, 8.603, 4.588], [5.922, 4.16, 10.418], [6.738, 3.604, 2.163], [3.433, 3.975, 0.363], [6.233, 1.377, 0.48], [8.598, 6.308, 6.901], [5.486, 9.035, 0.203], [0.992, 9.527, 3.769], [9.77, 0.843, 2.166]], "Sn": [[2.949, 1.132, 7.704], [3.262, 5.09, 3.267], [8.141, 1.745, 5.068], [10.578, 10.55, 9.532], [5.061, 8.146, 8.903], [1.45, 4.469, 7.447], [1.857, 8.37, 7.451], [1.057, 1.109, 5.26], [6.804, 9.727, 3.797], [5.03, 2.985, 1.24], [8.564, 2.669, 8.767], [7.975, 0.743, 1.268], [5.215, 7.438, 1.617], [0.998, 6.239, 4.849], [4.786, 0.196, 10.477], [8.932, 4.816, 5.405], [2.091, 2.795, 10.105], [4.356, 6.399, 6.267], [4.378, 5.073, 9.459], [7.763, 4.532, 0.644]], "Zn": [[0.019, 6.249, 2.061], [8.178, 7.078, 3.152], [10.56, 9.662, 2.132], [7.301, 5.836, 8.295], [2.416, 1.737, 2.539], [0.214, 5.701, 9.998], [10.096, 9.227, 5.026], [6.223, 4.449, 3.828], [7.369, 7.432, 5.825], [9.907, 7.273, 7.937], [5.845, 3.164, 7.025], [6.297, 0.414, 7.379]], "Zr": [[8.228, 8.153, 0.211], [10.261, 2.864, 2.3], [3.008, 9.109, 3.963]]}}, "structure_relaxed_by_dft": {"cubic_cell_side_angstrom": 10.667, "positions_angstrom": {"In": [[2.241, 8.14, 0.281], [4.748, 1.539, 4.515]], "O": [[6.758, 2.026, 8.332], [8.758, 10.133, 10.407], [1.729, 2.423, 6.642], [0.511, 3.853, 9.19], [0.879, 9.736, 0.461], [3.975, 3.074, 3.067], [3.262, 8.174, 5.924], [7.242, 1.01, 3.274], [7.229, 6.529, 1.266], [4.561, 1.55, 6.617], [4.362, 6.831, 10.493], [2.511, 7.025, 3.742], [3.813, 1.195, 1.279], [4.749, 5.549, 2.098], [8.52, 3.187, 6.633], [9.841, 6.186, 4.001], [0.438, 7.82, 5.984], [5.223, 10.123, 8.557], [8.651, 2.506, 0.341], [4.875, 10.168, 4.039], [8.985, 3.267, 3.991], [1.074, 6.411, 8.192], [9.651, 1.138, 8.336], [2.793, 0.664, 4.228], [3.759, 6.657, 8.163], [7.086, 0.122, 5.694], [1.173, 2.478, 1.111], [7.354, 5.768, 4.591], [9.585, 7.928, 1.868], [8.381, 4.59, 9.343], [2.504, 5.443, 6.023], [3.055, 3.873, 8.468], [1.297, 4.826, 3.221], [1.529, 1.054, 9.198], [4.636, 5.169, 4.732], [0.107, 9.018, 8.267], [5.577, 4.957, 7.661], [3.906, 1.682, 9.381], [9.591, 4.711, 1.449], [3.479, 8.617, 1.975], [9.507, 7.051, 9.884], [1.408, 6.347, 0.693], [9.818, 0.521, 5.348], [0.871, 2.294, 3.71], [5.993, 7.844, 3.412], [6.313, 2.849, 5.09], [2.974, 8.935, 9.1], [7.443, 9.523, 1.855], [6.924, 7.457, 9.287], [1.945, 10.381, 6.653], [0.119, 4.717, 5.979], [5.776, 7.712, 6.808], [8.303, 8.583, 4.578], [5.912, 4.155, 10.397], [6.727, 3.598, 2.157], [3.422, 3.976, 0.366], [6.218, 1.363, 0.48], [8.587, 6.299, 6.892], [5.476, 9.032, 0.198], [0.992, 9.574, 3.82], [9.752, 0.843, 2.171]], "Sn": [[2.949, 1.118, 7.684], [3.247, 5.092, 3.232], [8.134, 1.746, 5.058], [10.575, 10.526, 9.528], [5.066, 8.14, 8.881], [1.433, 4.441, 7.424], [1.858, 8.343, 7.441], [1.06, 1.064, 5.23], [6.794, 9.713, 3.797], [5.024, 2.973, 1.229], [8.574, 2.677, 8.755], [7.962, 0.738, 1.268], [5.216, 7.444, 1.617], [0.995, 6.222, 4.839], [4.765, 0.195, 10.451], [8.91, 4.813, 5.394], [2.088, 2.784, 10.084], [4.352, 6.379, 6.258], [4.365, 5.069, 9.451], [7.748, 4.533, 0.646]], "Zn": [[0.028, 6.254, 2.052], [8.174, 7.063, 3.146], [10.565, 9.664, 2.159], [7.287, 5.827, 8.283], [2.397, 1.731, 2.534], [0.223, 5.669, 9.991], [10.063, 9.209, 5.054], [6.204, 4.454, 3.812], [7.358, 7.426, 5.823], [9.895, 7.251, 7.933], [5.836, 3.155, 7.025], [6.284, 0.425, 7.356]], "Zr": [[8.234, 8.142, 0.21], [10.238, 2.87, 2.29], [3.027, 9.108, 3.961]]}}, "run_times": ["melt and quench on the learned potential PET-MAD-S 1.6 (with VASP's single points, to correct its pressure), 6 runs (98 to 101 atoms): 2,111 to 5,759 s each on 16 vCPUs (AMD EPYC, Intel Xeon).", "r²SCAN+rVV10 relaxation in VASP, 6 runs (98 to 101 atoms): 707 to 3,067 s each on 16 vCPUs (AMD EPYC, Intel Xeon).", "r²SCAN response to a field in VASP, 4 runs (98 to 101 atoms): 1,829 to 3,368 s each on 16 vCPUs (AMD EPYC, Intel Xeon).", "r²SCAN+rVV10 force constants in VASP, 4 runs (98 to 101 atoms): 1,453 to 2,172 s each on 16 vCPUs (Intel Xeon).", "r²SCAN+rVV10 elastic constants in VASP, 6 runs (98 to 101 atoms): 2,665 to 5,201 s each on 16 vCPUs (AMD EPYC, Intel Xeon).", "HSE06 levels in VASP, 4 runs (98 to 101 atoms): 255 to 412 s each on 16 vCPUs (AMD EPYC, Intel Xeon).", "r²SCAN optical spectrum in VASP, 4 runs (98 to 101 atoms): 1,224 to 2,675 s each on 16 vCPUs (AMD EPYC, Intel Xeon)."]}